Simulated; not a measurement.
{"formula": "Zn4SeS3", "space_group": "R3m", "property": "Bader charges", "method": {"name": "r²SCAN, with Bader's analysis of the density", "program": "our DFT code", "known_error": "In our tests on over 100 crystals, our DFT code's and VASP's mean charges of an element differed by 0.01 e in the median, and by about 0.3 e at most, in perchlorates, where our DFT code's match a calculation with all the electrons."}, "notes": ["Sites are numbered by element in the order of the structure's list, and are given only where an element's atoms differ by 0.05 e or more.", "A Bader charge is not an oxidation state: in a salt it's usually smaller, and in an alloy it also counts how the atoms share the space.", "Our own script averages the atoms' charges, and gives any maximum of the density on a bond between two like atoms of a non-metal or metalloid to those atoms.", "The remaining notes are on the crystal's structure and ground state.", "The gap in r²SCAN is typically 20 to 30% too narrow, by our tests."], "values": {"mean_charges_e": {"Zn": 0.93, "Se": -0.83, "S": -0.96}, "charges_of_unlike_sites_e": {"Zn1": 0.85, "Zn2": 0.94, "Zn3": 0.96, "Zn4": 0.97}, "mean_basin_volumes_Å3": {"Zn": 13.5, "Se": 29.2, "S": 26.5}}, "structure": {"cell": {"a": 3.859, "c": 37.837}, "sites": [["Zn", "3a", 0, 0, 0], ["Zn", "3a", 0, 0, 0.2445], ["Zn", "3a", 0, 0, 0.4963], ["Zn", "3a", 0, 0, 0.748], ["Se", "3a", 0, 0, 0.3092], ["S", "3a", 0, 0, 0.0615], ["S", "3a", 0, 0, 0.558], ["S", "3a", 0, 0, 0.8097]], "relaxed_in": "r²SCAN", "starting_structure": "a calculated one from the Alexandria database"}, "ground_state": {"method": "r²SCAN", "program": "our DFT code", "energy_above_hull_meV_per_atom": 10, "magnetic_order": "none"}, "run_times": {"this_property": ["Our DFT code, r²SCAN single point with Bader charges (8 atoms, 256 k-points): 12 s on 4 vCPUs (AMD EPYC)."]}}